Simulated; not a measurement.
{"formula": "C16H22N10O10", "space_group": "P-1", "property": "Bader charges", "method": {"name": "r²SCAN+rVV10, with Bader's analysis of the density", "program": "our DFT code", "known_error": "In our tests on over 100 crystals, our DFT code's and VASP's mean charges of an element differed by 0.01 e in the median, and by about 0.3 e at most, in perchlorates, where our DFT code's match a calculation with all the electrons."}, "notes": ["Sites are numbered by element in the order of the structure's list, and are given only where an element's atoms differ by 0.05 e or more.", "A Bader charge is not an oxidation state: in a salt it's usually smaller, and in an alloy it also counts how the atoms share the space.", "Our own script averages the atoms' charges, and gives any maximum of the density on a bond between two like atoms of a non-metal or metalloid to those atoms.", "The remaining notes are on the crystal's structure and ground state.", "In a crystal of molecules, the gap in r²SCAN+rVV10 was typically 35 to 45% narrower than by G₀W₀ in our tests."], "values": {"mean_charges_e": {"C": 0.28, "H": 0.11, "O": -0.53, "N": -0.15}, "charges_of_unlike_sites_e": {"C1": 0.69, "C2": -0.02, "C3": 0.71, "C4": -0.01, "C5": 0.01, "C6": 0.42, "C7": 0.41, "C8": 0.01, "H1": 0.09, "H2": 0.11, "H3": 0.1, "H4": 0.16, "H5": 0.09, "H6": 0.02, "H7": 0.17, "H8": 0.12, "H9": 0.15, "H10": 0.14, "H11": 0.06, "O1": -0.5, "O2": -0.49, "O3": -0.49, "O4": -0.51, "O5": -0.67, "N1": -0.71, "N2": 0.69, "N3": -0.77, "N4": 0.72, "N5": -0.7}, "mean_basin_volumes_Å3": {"C": 9.3, "H": 5.8, "O": 15.4, "N": 7.7}}, "structure": {"cell": {"a": 5.888, "b": 7.645, "c": 12.126, "alpha": 71.83, "beta": 81.51, "gamma": 86.11}, "sites": [["C", "2i", 0.1871, 0.3401, 0.4645], ["C", "2i", 0.2351, 0.2558, 0.0529], ["C", "2i", 0.2478, 0.6615, 0.4709], ["C", "2i", 0.2455, 0.1166, 0.0014], ["C", "2i", 0.2572, 0.4365, 0.9803], ["C", "2i", 0.2767, 0.1544, 0.8806], ["C", "2i", 0.2865, 0.4726, 0.8608], ["C", "2i", 0.2929, 0.0129, 0.8196], ["H", "2i", 0.1594, 0.0344, 0.7628], ["H", "2i", 0.2095, 0.2245, 0.1473], ["H", "2i", 0.2301, -0.026, 0.0548], ["H", "2i", 0.2312, 0.313, 0.5528], ["H", "2i", 0.2501, 0.5497, 0.0166], ["H", "2i", 0.2761, 0.8769, 0.8841], ["H", "2i", 0.3085, 0.2699, 0.4148], ["H", "2i", 0.3044, 0.6083, 0.7976], ["H", "2i", 0.3412, 0.7772, 0.4087], ["H", "2i", 0.3504, 0.5856, 0.5392], ["H", "2i", 0.4576, 0.0192, 0.7637], ["O", "2i", 0.0924, 0.1019, 0.3542], ["O", "2i", 0.1821, 0.4923, 0.241], ["O", "2i", 0.1941, 0.7733, 0.2469], ["O", "2i", 0.2765, 0.8662, 0.5965], ["O", "2i", 0.3218, 0.3739, 0.6986], ["N", "2i", 0.0379, 0.7304, 0.5282], ["N", "2i", 0.074, 0.8354, 0.5952], ["N", "2i", 0.1907, 0.5391, 0.4112], ["N", "2i", 0.1902, 0.6065, 0.2919], ["N", "2i", 0.295, 0.3341, 0.8121]], "relaxed_in": "r²SCAN+rVV10", "starting_structure": "a measured one from the Crystallography Open Database"}, "ground_state": {"method": "r²SCAN+rVV10", "program": "our DFT code", "energy_above_hull_meV_per_atom": 510, "magnetic_order": "none"}, "run_times": {"this_property": ["Our DFT code, r²SCAN+rVV10 single point with Bader charges (58 atoms, 84 k-points): 66 s on 16 vCPUs (Intel Xeon)."]}}